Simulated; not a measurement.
{"formula": "Ti2RuZn", "space_group": "P4/mmm", "property": "optical response and colour of a metal", "method": {"name": "r²SCAN", "program": "dft", "known_error": "In our tests on 21 metals, its reflectance near 633 nm missed the measured one by 4 percentage points in the median, but by 19 to 28 in copper, TiN and AuAl₂, and in an earlier test by 38 in VN."}, "notes": ["The spectrum is that of independent particles, without local fields or spin–orbit coupling. The free electrons' damping isn't calculated, but taken as 0.1 eV. The transitions between bands are smeared by 0.1 eV, and their lifetimes, which would smooth peaks and dips, are left out.", "A reflectance is a flat surface's at normal incidence, and the colour is that of its mirror reflection in daylight. They and ε are means over polarisations. The film is free-standing and has that mean ε, and the sunlight is AM1.5G. The sphere is far smaller than the wavelength, and a value for a range is a mean over photon energy. The dip is the lowest clear local minimum from 390 to 750 nm, and its place is only rough.", "The lowest plasmon is taken as the first energy at which ε₁ rises through zero with an ε₂ under 2, or under 5 if that zero is sharp. The strongest peak of energy loss can lie far higher. Over 8 eV ε₁ often grazes zero, so the plasmon can be many eV wide, and another zero could have counted. Its energy hasn't been tested against measurement."], "values": {"unscreened_plasma_energy_of_free_electrons_eV": 3.29, "least_unscreened_plasma_energy_over_polarisations_eV": 3.04, "polarisation_of_plasmon_and_onset": "along c", "lowest_plasmon_eV": 14.76, "interband_onset_eV": null, "reflectance_percent": {"450 nm": 52, "550 nm": 59, "633 nm": 54, "650 nm": 54}, "permittivity_at_633_nm": {"ε1": 11, "ε2": 27}, "dip_in_reflectance": {"wavelength_nm": 410, "reflectance_percent": 50}, "interband_ε2": {"0.5 eV": 15, "0.75 eV": 31, "1 eV": 41, "1.25 eV": 37, "1.5 eV": 32, "2 eV": 27, "3 eV": 18, "5 eV": 9.7}, "colour_CIELAB": {"L*": 80, "a*": -5, "b*": 5, "C*": 7}, "sunlight_absorbed_by_an_opaque_piece_percent": 43, "daylight_through_a_10_nm_film_percent": 14, "width_of_hyperbolic_range_eV": 0.0, "absorption_of_a_small_sphere_in_water_um2_per_um3": {"400 to 700 nm": 11, "700 to 1350 nm": 3.6}, "mean_interband_ε2_from_800_to_2500_nm": 33}, "structure": {"cell": {"a": 4.378, "c": 3.091}, "sites": [["Ti", "2e", 0, 0.5, 0.5], ["Ru", "1a", 0, 0, 0], ["Zn", "1c", 0.5, 0.5, 0]], "relaxed_in": "r²SCAN", "starting_structure": "a calculated one from the Alexandria database"}, "ground_state": {"method": "r²SCAN", "program": "dft", "energy_above_hull_meV_per_atom": 71, "magnetic_order": "none"}, "notes_on_the_results": {"notes": ["The free electrons' plasma energy is 3.29 eV (3.0 across c and 3.7 along c). The plasmon is given for light polarised along c, where the crystal conducts best. That polarisation's ε₁ first rises through zero at 0.50 eV, but with an ε₂ of 21 that is too damped to count as a plasmon. The lowest zero that is sharp, or has little loss, is the plasmon at 14.76 eV.", "Up to 8 eV, the mean ε₂ of the transitions between bands has local peaks of 43 at 1.0 eV, 32 at 2.2 eV and 23 at 3.4 eV. For light polarised along c, the ε₂ of the transitions between bands is already over 1 at 0.3 eV, the lowest energy that is looked at, so no onset is given. A clear window, in which it stays under 1 just above the plasmon, is looked for only where the plasmon lies under 5 eV.", "The absorption of a small sphere of it in water has no strong, clear peak between 0.5 and 5 eV, but rises to 55 μm² per μm³ by 5 eV. The sphere's plasmon needs ε₁ near −3.5 and a small ε₂.", "From 6.86 eV to 7.33 eV, ε₁ is negative for one polarisation and positive for another, and that is the widest of several such stretches. But to count as hyperbolic it has to be larger in size than ε₂ in both, and no such range is 0.05 eV wide. Within that stretch it comes nearest at 7.00 eV, where ε is −1.7 + 3.7i across c and 0.61 + 5.7i along c."]}, "run_times": {"this_property": ["r²SCAN single point with independent-particle optics (4 atoms, 980 k-points, 490-point k-mesh for the optics, 62 bands, k·p interpolation between the k-points): 37 s on 4 vCPUs (Intel Xeon)."]}}